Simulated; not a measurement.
{"formula": "BaW16O42(P2O7)2", "space_group": "C2/m", "property": "optical response and colour of a metal", "method": {"name": "r²SCAN+U (U = 3 eV on W)", "program": "dft", "known_error": "In our tests on 21 metals, its reflectance near 633 nm missed the measured one by 4 percentage points in the median, but by 19 to 28 in copper, TiN and AuAl₂, and in an earlier test by 38 in VN."}, "notes": ["The spectrum is that of independent particles, without local fields or spin–orbit coupling. The free electrons' damping isn't calculated, but taken as 0.1 eV. The transitions between bands are smeared by 0.1 eV, and their lifetimes, which would smooth peaks and dips, are left out.", "A reflectance is a flat surface's at normal incidence, and the colour is that of its mirror reflection in daylight. They and ε are means over polarisations. The film is free-standing and has that mean ε, and the sunlight is AM1.5G. The sphere is far smaller than the wavelength, and a value for a range is a mean over photon energy. The dip is the lowest clear local minimum from 390 to 750 nm, and its place is only rough.", "The lowest plasmon is taken as the first energy at which ε₁ rises through zero with an ε₂ under 2, or under 5 if that zero is sharp. The strongest peak of energy loss can lie far higher."], "caution": "Some of these results are doubtful; see the notes after them.", "values": {"unscreened_plasma_energy_of_free_electrons_eV": 2.41, "least_unscreened_plasma_energy_over_polarisations_eV": 0.1, "polarisation_of_plasmon_and_onset": "in the direction in which the crystal conducts best", "lowest_plasmon_eV": 1.46, "interband_onset_eV": null, "width_of_clear_window_above_plasmon_eV": 2.13, "reflectance_percent": {"450 nm": 9, "550 nm": 4, "633 nm": 29, "650 nm": 30}, "permittivity_at_633_nm": {"ε1": 0.9, "ε2": 0.24}, "dip_in_reflectance": {"wavelength_nm": 560, "reflectance_percent": 4}, "interband_ε2": {"0.5 eV": 6.8, "0.75 eV": 8.3, "1 eV": 10, "1.25 eV": 8.4, "1.5 eV": 1.5, "2 eV": 0.15, "3 eV": 0.06, "5 eV": 6.2}, "colour_CIELAB": {"L*": 36, "a*": 38, "b*": -1, "C*": 38}, "sunlight_absorbed_by_an_opaque_piece_percent": 61, "daylight_through_a_10_nm_film_percent": 98, "width_of_hyperbolic_range_eV": 0.42, "absorption_of_a_small_sphere_in_water_um2_per_um3": {"400 to 700 nm": 2.6, "700 to 1350 nm": 31}, "mean_interband_ε2_from_800_to_2500_nm": 7.4}, "structure": {"cell": {"a": 17.152, "b": 7.515, "c": 17.955, "beta": 114.68}, "sites": [["Ba", "2a", 0, 0, 0], ["W", "8j", 0.1032, 0.2535, 0.8566], ["W", "8j", 0.1129, 0.2492, 0.6499], ["W", "8j", 0.1293, 0.2491, 0.4494], ["W", "8j", 0.1423, 0.2507, 0.2436], ["P", "8j", 0.1698, 0.2982, 0.0642], ["O", "4f", 0.25, 0.25, 0.5], ["O", "4i", 0.1001, 0, 0.8569], ["O", "4i", 0.1223, 0, 0.2335], ["O", "4i", 0.1254, 0, 0.6677], ["O", "4i", 0.1288, 0, 0.437], ["O", "4i", 0.358, 0, 0.9417], ["O", "4i", 0.3597, 0, 0.7778], ["O", "4i", 0.373, 0, 0.1162], ["O", "4i", 0.375, 0, 0.5477], ["O", "4i", 0.3829, 0, 0.353], ["O", "8j", 0.0043, 0.2431, 0.3972], ["O", "8j", 0.0102, 0.2709, 0.1766], ["O", "8j", 0.108, 0.2714, 0.76], ["O", "8j", 0.1168, 0.2205, 0.9791], ["O", "8j", 0.1244, 0.2296, 0.552], ["O", "8j", 0.1309, 0.2712, 0.3377], ["O", "8j", 0.1365, 0.2123, 0.1217], ["O", "8j", 0.2357, 0.2147, 0.9112], ["O", "8j", 0.243, 0.2632, 0.7133]], "relaxed_in": "r²SCAN+U (U = 3 eV on W)", "starting_structure": "a measured one from the Crystallography Open Database"}, "ground_state": {"method": "r²SCAN+U", "program": "dft", "energy_above_hull_meV_per_atom": 5, "magnetic_order": "none"}, "notes_on_the_results": {"notes": ["The free electrons' plasma energy is 2.41 eV (3.1 along b, 2.8 along a and 0.1 perpendicular to the ab plane). The plasmon is given for light polarised in the direction in which the crystal conducts best. With the transitions between bands, the lowest plasmon lies at 1.46 eV, where that polarisation's ε₁ rises through zero and ε₂, with the free electrons' part, is 1.1.", "Up to 8 eV, the mean ε₂ of the transitions between bands has local peaks of 11 at 1.0 eV and 6.8 at 5.3 eV. For light polarised in the direction in which the crystal conducts best, the ε₂ of the transitions between bands is already over 1 at 0.3 eV, the lowest energy that is looked at, so no onset is given. But it falls under 1 higher up. Counting only energies below 5 eV, it stays there longest from 0.85 eV, and that stretch ends at 3.60 eV. It stays under 1 from the plasmon up to 3.60 eV, which is a clear window of 2.13 eV.", "At 633 nm, by axis, ε is −0.87 + 0.18i at 10° from c, 1.3 + 0.27i at 14° from a and 2.2 + 0.27i along b. Depending on the polarisation, the reflectance runs from 1 to 81%, a contrast of 81 points by the unrounded values.", "Between 0.5 and 5 eV, a small sphere of it in water absorbs with its most prominent peak at 1.74 eV, where its cross-section for each volume is 144 μm² per μm³ and ε is −3.5 + 0.43i for the polarisation that absorbs most. The sphere's plasmon needs ε₁ near −3.5 and a small ε₂.", "From 1.63 eV to 2.05 eV the crystal is hyperbolic: ε₁ is negative for one polarisation and positive for another, and in both larger in size than ε₂. The loss matters least at 1.90 eV, where ε is −1.4 + 0.23i at 11° from c and 2.0 + 0.32i along b. Its lower end is set by the positive ε₁, and just beyond it ε is 0.70 + 0.76i along b. Its upper end is set by the negative ε₁, and just beyond it ε is −0.11 + 0.14i at 10° from c. The next widest such range is from 0.30 to 0.70 eV.", "Along the direction that has next to no free electrons, ε₁ is negative near 1.5 eV, just above a strong transition between bands. Local fields would move that resonance up, and its lifetime, which the smearing here gives no far tail, would weaken it. So a contrast, a colour or a hyperbolic range that rests on it is unreliable.", "The remaining notes are on the crystal's structure and ground state.", "The ground state's Fermi level lies about 0.7 eV above a gap of about 1.6 eV, with 6 electrons between them for every 77 atoms.", "The crystal comes out as a metal with its U, which suits insulators: a U favours moments, and an order of charges or orbitals that would open a gap can be missed."]}, "run_times": {"this_property": ["r²SCAN+U single point with independent-particle optics (77 atoms, 108 k-points, 706 bands, k·p interpolation between the k-points): 14 min on 16 vCPUs (Intel Xeon)."]}}